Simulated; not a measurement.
{"case": "H as an interstitial at the interface of In₀.₅Al₀.₅As on In₀.₅Ga₀.₅As(001)", "method": "The results below are calculated by density functional theory, and not measured. Each follows the name of its functional. The learned potential PET-MAD relaxed 134 starting structures. From its lowest, the roomiest holes, forms found in other regions and displacements of the best, r²SCAN in our DFT code (PAW, 500 eV, Gaussian smearing of 0.1 eV) relaxed 36 to 0.02 eV/Å on a shifted 3×3 k-mesh, and gave the listed sites' values on 7×7. The cell keeps the clean superlattice's size. HSE06, also in our DFT code, ran on the whole cell at r²SCAN's structures. Its value is its difference from r²SCAN on 2×2, added to r²SCAN's. Taking that on 2×2 with another shift instead moves the energies and shifts that are given by up to 0.06 eV. Band edges are the bulk crystal's in the same functional, placed in the cell by the potential at its atoms. A site has spin only where a moment is given, but HSE06 also allows it on the others that have no wide gap. Nothing has spin–orbit coupling.", "check_against_measurements": "Eight partition energies, of B, P and As between Si or Ge and SiGe and of Be and Zn at junctions on GaAs and InP, were compared with values worked out from measured concentrations, after scaling to the measured alloy where that differed. r²SCAN had the preferred side right in all eight and missed them by 0.05 eV (root mean square), and HSE06 by 0.07 eV, against 0.12 eV for guessing no preference. Arsenic was tested only against Ge, and the values on Si are means over two ordered alloys, of which that with 25% Ge gave P no preference. No measurement tested the segregation energies to the interface itself, the shifts, the offsets, any interstitial, any other dopant or host, or any other sort of junction.", "numerical_checks": "In 13 cases at such junctions, r²SCAN single points in VASP came within 0.02 eV of our DFT code's for one segregation energy each and any shift, and a finer k-mesh moved those by up to 0.02 eV. A longer search found no lower site for that energy. In eight more, with Li, Na, Cu, Br, Tl, Pb, Sc and Cd, r²SCAN in VASP came within 0.03 eV.", "limits": "This is one ordered interface at 0 K, with one dopant atom in each cell. It has no steps, dislocations, vacancies, clusters or second phases, which can dominate a real sample, and nothing tests whether so much of the dopant would dissolve.", "interface": "Calculated figures here are r²SCAN's, unless another method is named. The cell is a coherent (001) superlattice of 29 Å of In₀.₅Ga₀.₅As and 29 Å of In₀.₅Al₀.₅As, in the zinc-blende structure, at r²SCAN's lattice constant of In₀.₅Ga₀.₅As (a = 5.890 Å). The In₀.₅Al₀.₅As is stretched by 0.1% in the plane. The In₀.₅Ga₀.₅As is an ordered stand-in for the random alloy, in which every As has two In and two Ga neighbours. Its cations have the CuAu order, along an axis in the interface's plane. The In₀.₅Al₀.₅As is an ordered stand-in for the random alloy, in which every As has two In and two Al neighbours. Its cations have the CuAu order, along an axis in the interface's plane. The two crystals share a plane of As at each interface, which is counted with the crystal below it. The atoms and the period were relaxed in r²SCAN from the ideal lattice's sites. No intermixed or stepped interface was tried, and there are no dislocations.", "definitions": "The segregation energy is that of the cell with H on the lowest site found at the interface, less that with it on the lowest found in one side's interior, both as an interstitial. It is negative where the dopant prefers the interface, which reaches from about 3.7 Å under the boundary to 3.7 Å over it. The boundary is the height at which In₀.₅Ga₀.₅As, below, meets In₀.₅Al₀.₅As. The energies in sites count from that lowest site at the interface. Every cell is neutral and has one dopant, so in an interior too the dopants form a sheet. Its carriers can pass to the other side, 1 to 2 nm away, so that reference isn't a bulk crystal's at a set Fermi level. The shift is the rise that the dopant gives to the bands of In₀.₅Al₀.₅As against those of In₀.₅Ga₀.₅As, from the electrostatic potential at each side's deep atoms, followed along its slope to the boundary. Only one of the cell's two interfaces is doped. An offset is the edge of In₀.₅Al₀.₅As less that of In₀.₅Ga₀.₅As. It wasn't tried in place of In, Ga, As or Al, where it may lie lower.", "warnings": ["There is no value at a lower density, so how far the results are from a lone dopant's is untested."], "dopant_density_in_1e14_per_cm2": 1.44, "segregation_energy_eV": {"from the interior of In₀.₅Ga₀.₅As": {"r2SCAN": 0.03, "HSE06": 0.02}, "from the interior of In₀.₅Al₀.₅As": {"r2SCAN": -0.23, "HSE06": -0.24}}, "band_offset_shift_eV": {"r2SCAN": null, "HSE06": null}, "lowest_site_at_the_interface": {"relaxed_in": "r2SCAN", "place": "the interface", "sort": "as an interstitial", "height_over_the_boundary_A": -2.3, "neighbours": "1 As at 1.69 Å and 1 Ga at 1.71 Å"}, "partition_energy_eV": {"inside In₀.₅Al₀.₅As less inside In₀.₅Ga₀.₅As": {"r2SCAN": 0.26, "HSE06": 0.26}}, "band_offsets_eV": {"r2SCAN": {"clean": {"valence": -0.21, "conduction": 0.67}}, "HSE06": {"clean": {"valence": -0.21, "conduction": 0.61}}}, "sites": [{"relaxed_in": "r2SCAN", "place": "the interior of In₀.₅Ga₀.₅As", "sort": "as an interstitial", "height_over_the_boundary_A": -15.4, "neighbours": "1 As at 1.67 Å and 1 Ga at 1.72 Å", "counts_as_the_interface": false, "energy_eV": {"r2SCAN": -0.03, "HSE06": -0.02}}, {"relaxed_in": "r2SCAN", "place": "the interface", "sort": "as an interstitial", "height_over_the_boundary_A": -3.7, "neighbours": "1 Ga at 1.69 Å and 1 As at 1.73 Å", "moment_muB": {"r2SCAN": 0.8}, "counts_as_the_interface": true, "energy_eV": {"r2SCAN": 0.03}, "band_offset_shift_eV": {"r2SCAN": null}}, {"relaxed_in": "r2SCAN", "place": "the interface", "sort": "as an interstitial", "height_over_the_boundary_A": -2.3, "neighbours": "1 As at 1.69 Å and 1 Ga at 1.71 Å", "counts_as_the_interface": true, "energy_eV": {"r2SCAN": 0.0, "HSE06": 0.0}, "band_offset_shift_eV": {"r2SCAN": null, "HSE06": null}}, {"relaxed_in": "r2SCAN", "place": "the interface", "sort": "as an interstitial", "height_over_the_boundary_A": -0.8, "neighbours": "1 Ga at 1.69 Å and 1 As at 1.74 Å", "moment_muB": {"r2SCAN": 0.9}, "counts_as_the_interface": true, "energy_eV": {"r2SCAN": 0.02, "HSE06": 0.02}, "band_offset_shift_eV": {"r2SCAN": null, "HSE06": null}}, {"relaxed_in": "r2SCAN", "place": "the interface", "sort": "as an interstitial", "height_over_the_boundary_A": 1.2, "neighbours": "1 As at 1.69 Å", "moment_muB": {"r2SCAN": 1.0}, "counts_as_the_interface": true, "energy_eV": {"r2SCAN": 0.28}, "band_offset_shift_eV": {"r2SCAN": -0.02}}, {"relaxed_in": "r2SCAN", "place": "the interior of In₀.₅Al₀.₅As", "sort": "as an interstitial", "height_over_the_boundary_A": 12.6, "neighbours": "1 Al at 1.77 Å", "moment_muB": {"r2SCAN": 1.0}, "counts_as_the_interface": false, "energy_eV": {"r2SCAN": 0.23, "HSE06": 0.24}}, {"relaxed_in": "r2SCAN", "place": "the interior of In₀.₅Al₀.₅As", "sort": "as an interstitial", "height_over_the_boundary_A": 13.6, "neighbours": "1 As at 1.60 Å", "moment_muB": {"r2SCAN": 1.0}, "counts_as_the_interface": false, "energy_eV": {"r2SCAN": 0.3}}], "change_in_an_electrons_potential_energy": {"about": "In r²SCAN, with the dopant on that lowest site: the median over the other atoms in slices of 4 Å, against the deep atoms of In₀.₅Ga₀.₅As.", "height_over_the_boundary_A": [-26, -22, -18, -14, -10, -6, -2, 1, 6, 10, 14, 18, 22, 26, 29], "eV": [0.02, 0.03, 0.02, 0.0, -0.04, -0.13, -0.2, -0.18, -0.12, -0.09, -0.07, -0.04, -0.02, 0.0, 0.02]}, "why_null": ["For r²SCAN's shift, HSE06's shift and a shift in sites: the doped cell has a partly filled band or bent bands, so that the shift depends on where it's read."], "structures": {"about": "Cartesian positions in Å, both relaxed in r²SCAN. The doped one has the lowest site at the interface, and began from PET-MAD's relaxed structure. Atoms count from 1.", "cell": [[8.3297, 0.0, 0.0], [0.0, 8.3297, 0.0], [0.0, 0.0, 58.8056]], "boundary_z": 28.64, "clean": ["In -0.001 0.000 0.704", "In 4.164 4.165 0.704", "Ga 4.164 0.000 0.711", "Ga -0.001 4.165 0.711", "As 2.163 -0.084 2.178", "As 6.328 4.081 2.178", "As 6.165 0.085 2.178", "As 2.000 4.249 2.178", "In 2.082 2.082 3.646", "In 6.247 6.247 3.646", "Ga 2.082 6.247 3.648", "Ga 6.247 2.082 3.648", "As 4.247 1.999 5.118", "As 0.082 6.164 5.118", "As 4.082 6.330 5.118", "As -0.083 2.166 5.118", "In -0.001 0.000 6.588", "In 4.164 4.165 6.588", "Ga 4.164 0.000 6.588", "Ga -0.001 4.165 6.588", "As 2.165 -0.083 8.059", "As 6.330 4.082 8.059", "As 6.164 0.083 8.059", "As 1.999 4.248 8.059", "In 2.082 2.082 9.529", "In 6.247 6.247 9.529", "Ga 2.082 6.247 9.529", "Ga 6.247 2.082 9.529", "As 4.247 1.999 11.000", "As 0.082 6.164 11.000", "As 4.081 6.330 11.000", "As -0.084 2.165 11.000", "In 0.000 0.000 12.470", "In 4.164 4.165 12.470", "Ga 4.164 0.000 12.470", "Ga -0.001 4.165 12.470", "As 2.165 -0.083 13.941", "As 6.330 4.082 13.941", "As 6.164 0.083 13.941", "As 1.999 4.248 13.941", "In 2.082 2.082 15.411", "In 6.247 6.247 15.411", "Ga 2.082 6.247 15.411", "Ga 6.247 2.082 15.411", "As 4.247 1.999 16.882", "As 0.082 6.164 16.882", "As 4.081 6.330 16.882", "As -0.084 2.165 16.882", "In -0.001 0.000 18.353", "In 4.164 4.165 18.353", "Ga 4.164 0.000 18.352", "Ga -0.001 4.165 18.352", "As 2.165 -0.083 19.823", "As 6.330 4.082 19.823", "As 6.164 0.083 19.823", "As 1.999 4.248 19.823", "In 2.082 2.083 21.294", "In 6.247 6.247 21.294", "Ga 2.082 6.247 21.293", "Ga 6.247 2.082 21.293", "As 4.248 2.000 22.764", "As 0.083 6.165 22.764", "As 4.081 6.330 22.764", "As -0.084 2.165 22.764", "In -0.001 0.000 24.235", "In 4.164 4.165 24.235", "Ga 4.164 0.000 24.233", "Ga -0.001 4.165 24.233", "As 2.166 -0.081 25.704", "As 6.331 4.083 25.704", "As 6.162 0.082 25.704", "As 1.997 4.246 25.704", "In 2.082 2.083 27.178", "In 6.247 6.247 27.178", "Ga 2.082 6.247 27.171", "Ga 6.247 2.082 27.170", "As 4.251 1.997 28.646", "As 0.086 6.162 28.646", "As 4.077 6.333 28.646", "As -0.088 2.168 28.646", "In -0.001 0.000 30.116", "In 4.164 4.165 30.116", "Al 4.164 0.000 30.113", "Al -0.001 4.165 30.113", "As 2.172 -0.088 31.584", "As 6.337 4.077 31.584", "As 6.156 0.088 31.584", "As 1.992 4.253 31.585", "In 2.082 2.082 33.056", "In 6.247 6.247 33.056", "Al 2.082 6.247 33.054", "Al 6.247 2.082 33.054", "As 4.254 1.994 34.525", "As 0.089 6.158 34.525", "As 4.074 6.337 34.525", "As -0.091 2.172 34.525", "In -0.001 0.000 35.995", "In 4.164 4.165 35.995", "Al 4.164 0.000 35.994", "Al -0.001 4.165 35.994", "As 2.171 -0.089 37.464", "As 6.336 4.076 37.464", "As 6.157 0.089 37.465", "As 1.992 4.254 37.465", "In 2.082 2.083 38.934", "In 6.247 6.247 38.934", "Al 2.082 6.248 38.934", "Al 6.247 2.083 38.934", "As 4.254 1.994 40.404", "As 0.089 6.158 40.404", "As 4.075 6.337 40.404", "As -0.090 2.172 40.404", "In -0.001 0.000 41.874", "In 4.164 4.165 41.874", "Al 4.164 0.000 41.874", "Al -0.001 4.165 41.874", "As 2.171 -0.089 43.344", "As 6.336 4.076 43.344", "As 6.157 0.090 43.344", "As 1.993 4.254 43.344", "In 2.082 2.083 44.813", "In 6.247 6.248 44.813", "Al 2.082 6.248 44.814", "Al 6.247 2.083 44.814", "As 4.253 1.993 46.283", "As 0.089 6.158 46.283", "As 4.075 6.337 46.283", "As -0.090 2.172 46.283", "In -0.001 0.000 47.753", "In 4.164 4.165 47.753", "Al 4.164 0.000 47.753", "Al -0.001 4.165 47.753", "As 2.171 -0.089 49.223", "As 6.336 4.076 49.223", "As 6.158 0.090 49.223", "As 1.993 4.255 49.223", "In 2.082 2.083 50.692", "In 6.247 6.248 50.692", "Al 2.082 6.248 50.693", "Al 6.247 2.083 50.693", "As 4.253 1.993 52.163", "As 0.088 6.158 52.163", "As 4.075 6.337 52.163", "As -0.090 2.172 52.163", "In -0.001 0.000 53.631", "In 4.164 4.165 53.631", "Al 4.164 0.000 53.634", "Al -0.001 4.165 53.634", "As 2.170 -0.090 55.103", "As 6.334 4.075 55.103", "As 6.159 0.090 55.103", "As 1.994 4.255 55.103", "In 2.082 2.083 56.571", "In 6.247 6.248 56.571", "Al 2.082 6.248 56.575", "Al 6.247 2.083 56.575", "As 4.250 1.996 58.042", "As 0.085 6.160 58.042", "As 4.079 6.334 58.042", "As -0.086 2.170 58.042"], "doped": ["In 0.004 0.009 0.694", "In 4.169 4.174 0.694", "Ga 4.170 0.010 0.701", "Ga 0.005 4.175 0.702", "As 2.170 -0.067 2.163", "As 6.334 4.097 2.164", "As 6.171 0.101 2.164", "As 2.006 4.266 2.164", "In 2.089 2.100 3.628", "In 6.254 6.265 3.629", "Ga 2.090 6.267 3.630", "Ga 6.255 2.102 3.631", "As 4.255 2.025 5.096", "As 0.091 6.191 5.095", "As 4.089 6.357 5.096", "As -0.075 2.192 5.096", "In 0.010 0.027 6.563", "In 4.173 4.193 6.562", "Ga 4.175 0.028 6.563", "Ga 0.011 4.194 6.561", "As 2.176 -0.048 8.030", "As 6.341 4.119 8.025", "As 6.175 0.118 8.029", "As 2.009 4.284 8.030", "In 2.094 2.119 9.496", "In 6.259 6.283 9.495", "Ga 2.095 6.285 9.498", "Ga 6.260 2.122 9.491", "As 4.263 2.046 10.958", "As 0.094 6.208 10.964", "As 4.096 6.374 10.964", "As -0.073 2.212 10.960", "In 0.009 0.048 12.426", "In 4.180 4.209 12.431", "Ga 4.183 0.050 12.424", "Ga 0.013 4.210 12.432", "As 2.182 -0.021 13.882", "As 6.344 4.133 13.902", "As 6.178 0.137 13.899", "As 2.014 4.299 13.896", "In 2.098 2.134 15.365", "In 6.263 6.302 15.366", "Ga 2.101 6.314 15.343", "Ga 6.263 2.135 15.372", "As 4.261 2.056 16.840", "As 0.113 6.239 16.814", "As 4.088 6.400 16.821", "As -0.063 2.224 16.838", "In 0.017 0.057 18.308", "In 4.163 4.238 18.285", "Ga 4.178 0.055 18.309", "Ga 0.036 4.246 18.276", "As 2.179 -0.027 19.789", "As 6.354 4.200 19.707", "As 6.179 0.148 19.772", "As 2.014 4.307 19.778", "In 2.097 2.141 21.257", "In 6.266 6.310 21.251", "Ga 2.098 6.301 21.257", "Ga 6.270 2.213 21.150", "As 4.316 2.124 22.649", "As 0.096 6.200 22.741", "As 4.101 6.382 22.733", "As -0.110 2.255 22.664", "In -0.059 0.089 24.115", "In 4.161 4.215 24.229", "Ga 4.272 0.125 24.081", "Ga -0.015 4.189 24.218", "As 2.210 0.406 25.347", "As 6.323 4.068 25.706", "As 6.174 0.073 25.693", "As 1.981 4.285 25.692", "In 2.084 2.187 27.221", "In 6.205 6.219 27.185", "Ga 1.997 6.047 27.416", "Ga 6.242 2.058 27.179", "As 4.250 1.935 28.673", "As -0.038 6.048 28.780", "As 4.084 6.250 28.734", "As -0.099 2.098 28.673", "In -0.019 -0.065 30.171", "In 4.181 4.079 30.193", "Al 4.150 -0.064 30.163", "Al -0.059 4.053 30.211", "As 2.156 -0.148 31.630", "As 6.313 3.972 31.699", "As 6.139 0.034 31.639", "As 1.977 4.183 31.625", "In 2.064 2.020 33.108", "In 6.232 6.186 33.104", "Al 2.066 6.179 33.096", "Al 6.222 1.992 33.152", "As 4.221 1.920 34.596", "As 0.076 6.096 34.569", "As 4.057 6.274 34.569", "As -0.098 2.101 34.590", "In -0.008 -0.071 36.052", "In 4.148 4.106 36.043", "Al 4.142 -0.071 36.053", "Al -0.012 4.105 36.042", "As 2.157 -0.153 37.524", "As 6.323 4.022 37.507", "As 6.144 0.030 37.510", "As 1.979 4.201 37.512", "In 2.070 2.029 38.977", "In 6.235 6.191 38.979", "Al 2.070 6.188 38.987", "Al 6.235 2.028 38.973", "As 4.243 1.946 40.442", "As 0.075 6.108 40.448", "As 4.065 6.287 40.448", "As -0.102 2.124 40.442", "In -0.011 -0.046 41.910", "In 4.156 4.116 41.912", "Al 4.156 -0.045 41.910", "Al -0.011 4.117 41.912", "As 2.162 -0.128 43.375", "As 6.327 4.035 43.379", "As 6.149 0.051 43.377", "As 1.984 4.214 43.377", "In 2.075 2.044 44.843", "In 6.240 6.210 44.842", "Al 2.075 6.210 44.841", "Al 6.240 2.045 44.844", "As 4.247 1.963 46.309", "As 0.083 6.128 46.307", "As 4.068 6.307 46.308", "As -0.096 2.141 46.310", "In -0.005 -0.029 47.775", "In 4.159 4.136 47.774", "Al 4.160 -0.028 47.775", "Al -0.005 4.137 47.774", "As 2.167 -0.110 49.240", "As 6.332 4.055 49.240", "As 6.153 0.068 49.241", "As 1.989 4.234 49.241", "In 2.080 2.063 50.706", "In 6.244 6.228 50.706", "Al 2.080 6.229 50.707", "Al 6.245 2.064 50.706", "As 4.252 1.981 52.172", "As 0.087 6.146 52.172", "As 4.074 6.326 52.173", "As -0.091 2.161 52.172", "In 0.000 -0.010 53.637", "In 4.164 4.155 53.637", "Al 4.165 -0.009 53.640", "Al 0.000 4.156 53.640", "As 2.171 -0.092 55.104", "As 6.335 4.073 55.104", "As 6.160 0.088 55.105", "As 1.995 4.253 55.105", "In 2.084 2.082 56.569", "In 6.249 6.247 56.569", "Al 2.085 6.248 56.573", "Al 6.250 2.083 56.573", "As 4.253 2.003 58.035", "As 0.088 6.168 58.035", "As 4.082 6.342 58.036", "As -0.083 2.177 58.036", "H 2.099 7.403 26.377"]}, "run_times": ["r²SCAN relaxation in our DFT code, 31 runs (160 to 161 atoms): 386 to 2,043 s each on 16 vCPUs (AMD EPYC, Intel Xeon).", "search of the dopant's sites with the learned potential PET-MAD (160 atoms): 275 s on 16 vCPUs (AMD EPYC).", "r²SCAN relaxation in our DFT code, 9 runs (161 atoms): 440 to 1,853 s each on 32 vCPUs (AMD EPYC).", "r²SCAN single point in our DFT code, 7 runs (160 to 161 atoms): 346 to 727 s each on 32 vCPUs (AMD EPYC).", "r²SCAN single point in our DFT code, 6 runs (161 atoms): 485 to 1,982 s each on 60 vCPUs (AMD EPYC, Intel Xeon).", "HSE06 single point in our DFT code, 2 runs (160 atoms): 187 to 209 s each on 32 vCPUs (AMD EPYC).", "HSE06 single point in our DFT code, 8 runs (161 atoms): 211 to 1,337 s each on 60 vCPUs (AMD EPYC, Intel Xeon).", "r²SCAN single point in our DFT code, 10 runs (160 to 161 atoms): 124 to 444 s each on 16 vCPUs (AMD EPYC, Intel Xeon).", "run in our DFT code that needed a larger machine (161 atoms): 761 s on 60 vCPUs (AMD EPYC).", "r²SCAN band edges of a bulk crystal in our DFT code, 4 runs (8 atoms): 7 to 19 s each on 16 vCPUs (AMD EPYC).", "HSE06 band edges of a bulk crystal in our DFT code, 2 runs (8 atoms): 29 to 33 s each on 16 vCPUs (AMD EPYC)."]}